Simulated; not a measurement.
{"film": "amorphous ZrO₂", "guest": "Ag", "charge": "0", "method": "Plane-wave PAW DFT in our DFT code, at Γ, in fixed periodic cells with one added atom of the guest. Many starts were proposed by a learned potential, and r²SCAN found every structure here, with a cutoff of 330 eV, coarse grids and a held total spin. Energies are single points at those structures, with a free spin and the program's search for lower electronic states, in r²SCAN, r²SCAN+rVV10 and PBEsol at 570 eV, and in HSE06 and DD-PBE0 at 510 eV. (The cutoffs are smooth, and the program's warnings quote their upper ends, 10% higher.) Another method may prefer another site, spin or path than r²SCAN's. DD-PBE0 is PBE0 with 1/ε∞ of exact exchange, here 0.22. A full shell with a wide gap was tested for a magnetic state only in r²SCAN. There is no spin–orbit coupling, and no thermal or zero-point term. A cell's highest filled and lowest empty Kohn–Sham levels are given where they lie at the guest, shifted for its images, which can put them outside the gap.", "cells": "The film is modelled by 6 periodic cells, with no surface, which were chosen from 12 for a low energy and a wide gap. First the learned potential PET-MAD-S 1.6 quenched them from the melt at a median rate of about 70 K/ps, with springs to keep hot anions from pairing. r²SCAN, in an earlier build of our DFT code, then aged each by keeping whichever of over 100 local disturbances lowered it, and r²SCAN+rVV10 relaxed it to zero stress. This record uses 3 of them.", "check_against_measurements": "This film and charge haven't been checked. In the method's main check, which it missed, singly charged ions' barriers in SiO₂ and As₂Se₃ were about a quarter too low. Six looser comparisons were from 56% too low to 31% too high, and four disputed or doubtful measurements were missed by factors of 2 to 9.", "known_errors": "Cells' barriers scatter by a median 21% of their mean. A missed chain leaves a barrier too high, and a missed site too low. Searched twice as hard from another seed, 11 barriers under 2.8 eV moved by a mean of 7% (37% at worst). Higher ones are usually too high: 11 moved by a mean of 12% (39% at worst), mostly downwards. The RPA, at r²SCAN's structures, differed from 113 full shells' barriers by a mean of 4%, and VASP's r²SCAN from 14 barriers by 1%. In cells four times as large, 9 barriers at charge +1 moved by a mean of 1.4%, and 3 other saddles weren't found again. Real films have rarer and deeper traps, and other defects, than a few small cells do.", "film_alone": {"atoms_in_a_cell": {"O": 72, "Zr": 36}, "density_g_per_cm3": 5.51, "r²SCAN_permittivity_at_Γ_as_a_median_of_three_cells": {"static": 21.48, "optical": 4.61}, "gap_at_Γ_eV": {"r²SCAN": 4.1, "r²SCAN+rVV10": 4.09, "PBEsol": 3.59, "HSE06": 5.17, "DD-PBE0": 5.66}}, "definitions": "A cell's barrier is the highest top on the lowest chain of hops found that takes the guest from its lowest site to a site at least 10 Å away, and counts from the lowest site. The search, in r²SCAN, pulled the guest from the low sites in many directions, ran elastic bands between some of them, converged the saddles that mattered, and relaxed to both sides of each. The other methods were run only at the first site and r²SCAN's one or two highest tops, so they can miss their own highest. It's that atom's own barrier, with no field and no other defect. The charge is the whole cell's, and the barrier has no correction for its images. The film's strain energy is that of its atoms as they stand, with the guest taken away, over the untouched film. Its lasting change compares the last site with the first, each emptied and relaxed. Two of the film's atoms count as bonded up to 0.33 Å over their covalent radii's sum, unless both are Si, Ge, B or P and they share two or more N, O or C neighbours. A bond is listed as broken or made only if their distance also changes by over 0.5 Å, and a metal's contacts with metals, Si or Ge aren't listed.", "this_charge's_mean_energy_over_the_stablest_at_mid-gap_eV": {"r²SCAN": 1.52, "HSE06": 1.77}, "mean_barrier_eV": {"PBEsol": 2.52, "HSE06": 2.9, "DD-PBE0": 2.9}, "methods_spread_percent_of_r²SCAN's": 13, "methods_agree_on_the_cells'_order": false, "rates": {"about": "log₁₀ of the rate a second of such a move, from each method's mean barrier, with an assumed prefactor of 10¹³ a second, no field, and the film and the charge unchanged. An error of 0.2 eV is 1.5 powers of ten at 400 °C.", "100 °C": {"r²SCAN": -25.6, "r²SCAN+rVV10": -25.6, "PBEsol": -21.0, "HSE06": -26.2, "DD-PBE0": -26.2, "r²SCAN's_slowest_and_fastest_cells": [-29.3, -21.7]}, "400 °C": {"r²SCAN": -8.4, "r²SCAN+rVV10": -8.4, "PBEsol": -5.9, "HSE06": -8.7, "DD-PBE0": -8.7, "r²SCAN's_slowest_and_fastest_cells": [-10.4, -6.3]}}, "by_cell": {"cell 1": {"search": "2 paths that a learned potential proposed, 306 pulls and 21 bands met 73 sites and 24 converged saddles, in 10,010 force calls, of which the last 4,766 gained little or nothing.", "barrier_eV": {"PBEsol": 2.68, "HSE06": 3.06, "DD-PBE0": 3.04}, "r²SCAN": {"lowest_site": {"film's_bonds_changed": {"broken": {"Zr–O": 1}, "made": {"Zr–O": 3}}, "neighbours_Å": "O 2.38, O 2.41, O 2.50, O 2.53, O 2.69, Zr 2.94, Zr 3.10", "guest's_Bader_charge_e": 0.24, "cell's_moment_μB": 1.0, "guest's_Hirshfeld_moment_μB": 0.26, "highest_filled_level": {"over_the_film's_valence_edge_eV": 2.51, "share_on_the_guest": 0.3}, "lowest_empty_level": {"over_the_film's_valence_edge_eV": 3.41, "share_on_the_guest": 0.27}, "film's_strain_energy_eV": 1.47, "atoms_within_3.6_Å_of_the_guest_xyz": "O -1.62 0.25 1.73; O -0.31 -0.67 -2.29; O 1.45 -1.76 1.03; O -1.46 -2.06 0.06; O 2.16 0.71 1.42; O 2.43 1.01 -1.18; Zr -1.82 2.21 0.66; Zr 3.00 -0.74 0.14; Zr 1.00 2.73 -1.09; O -3.03 0.85 -0.60; Zr -2.34 -0.08 -2.39; O -1.20 2.85 -1.44; Zr 1.72 0.03 -2.95; O 0.57 1.74 -2.90; Zr -2.35 -1.72 1.95; O 2.74 -1.44 -1.76; Zr 0.07 -3.57 0.39"}, "highest_top": {"distance_from_the_lowest_site_Å": 6.7, "film's_bonds_changed_since_then": {"broken": {"Zr–O": 8}, "made": {"Zr–O": 4}}, "neighbours_Å": "O 2.11, O 2.18, O 2.19, O 2.24, O 2.58", "guest's_Bader_charge_e": 0.58, "cell's_moment_μB": 1.0, "guest's_Hirshfeld_moment_μB": 0.02, "film's_strain_energy_eV": 2.83}, "hops": [{"top_eV": 0.88, "neighbours_at_the_top_Å": "O 2.29, O 2.32, O 2.42, O 2.45, O 2.65, Zr 3.25", "next_site_eV": 0.29, "neighbours_there_Å": "O 2.24, O 2.25, O 2.40, O 2.43, O 2.47, O 2.59", "guest_moves_Å": 0.4, "film's_largest_move_Å": 1.6, "lesser_sites_passed": 2}, {"top_eV": 1.96, "top_is": "the highest point of a pull or a band, as no saddle converged", "neighbours_at_the_top_Å": "O 2.14, O 2.22, O 2.35, O 2.38, O 2.59, O 2.60, Zr 2.73", "next_site_eV": 1.42, "neighbours_there_Å": "O 2.26, O 2.26, O 2.39, O 2.58, O 2.66, Zr 2.72, Zr 2.96", "guest_moves_Å": 3.0, "film's_largest_move_Å": 0.8}, {"neighbours_at_the_top_Å": "O 2.11, O 2.18, O 2.19, O 2.24, O 2.58", "next_site_eV": 0.74, "neighbours_there_Å": "O 2.36, O 2.40, O 2.51, O 2.65, Zr 2.84, Zr 3.12", "guest_moves_Å": 7.3, "film's_largest_move_Å": 0.8, "lesser_sites_passed": 2}], "film's_bonds_changed_at_the_end": {"broken": {"Zr–O": 3}, "made": {"Zr–O": 1}}, "lasting_change_in_the_film_eV": -0.89}}, "cell 2": {"search": "9 paths that a learned potential proposed, 269 pulls and 17 bands met 79 sites and 34 converged saddles, in 9,684 force calls, of which the last 4,709 gained little or nothing.", "barrier_eV": {"r²SCAN+rVV10": 3.14, "PBEsol": 2.63, "HSE06": 3.1, "DD-PBE0": 3.09}, "r²SCAN": {"lowest_site": {"film's_bonds_changed": {"broken": {"Zr–O": 1}, "made": {"Zr–O": 1}}, "neighbours_Å": "O 2.22, O 2.32, O 2.35, O 2.58", "guest's_Bader_charge_e": 0.63, "cell's_moment_μB": 1.0, "film's_strain_energy_eV": 1.22, "atoms_within_3.6_Å_of_the_guest_xyz": "O -1.48 -1.21 -1.14; O 0.73 -0.51 2.14; O -0.70 2.10 0.78; O 2.56 -0.29 -0.20; O 0.84 -0.42 -2.60; O 1.35 2.12 -1.38; Zr 2.67 -0.14 1.88; O -3.12 -0.05 1.00; Zr -1.29 -0.57 -3.00; Zr 0.09 -2.41 2.38; Zr -2.61 -2.16 0.31; Zr -2.28 1.68 1.89; O -0.78 -3.32 0.73; O 1.13 -2.88 -1.62; Zr 0.02 3.45 -0.60; Zr 2.58 -1.45 -1.92"}, "highest_top": {"distance_from_the_lowest_site_Å": 7.4, "film's_bonds_changed_since_then": {"broken": {"Zr–O": 2}, "made": {"Zr–O": 3}}, "neighbours_Å": "O 2.16, O 2.19, O 2.21, O 2.31, O 2.37, Zr 2.66", "guest's_Bader_charge_e": 0.63, "cell's_moment_μB": 1.0, "film's_strain_energy_eV": 3.37, "atoms_within_3.6_Å_of_the_guest_xyz": "O -0.49 1.81 -1.06; O 0.52 -2.12 -0.04; O -0.65 -0.63 2.01; O 1.93 1.03 0.73; O -1.63 -1.13 -1.31; Zr 0.44 2.55 0.63; Zr -1.45 -2.35 1.21; Zr 0.02 -2.44 -2.03; O 1.90 -1.11 -2.35; Zr -1.95 0.20 -2.83; O 2.30 -1.24 2.32; O -1.42 2.80 1.59"}, "hops": [{"top_eV": 3.01, "neighbours_at_the_top_Å": "O 2.13, O 2.20, O 2.28, O 2.29, O 2.53, Zr 2.65, Zr 2.79", "next_site_eV": 2.07, "neighbours_there_Å": "O 2.13, O 2.18, O 2.19, O 2.45, Zr 2.84", "guest_moves_Å": 6.6, "film's_largest_move_Å": 0.6, "lesser_sites_passed": 2}, {"neighbours_at_the_top_Å": "O 2.16, O 2.19, O 2.21, O 2.31, O 2.37, Zr 2.66", "next_site_eV": 1.72, "guest_moves_Å": 4.0, "film's_largest_move_Å": 0.6, "lesser_sites_passed": 1}, {"top_eV": 1.9, "neighbours_at_the_top_Å": "O 2.10, O 2.32, O 2.43, O 2.54, O 2.68, Zr 2.72", "next_site_eV": 1.0, "neighbours_there_Å": "O 2.25, O 2.35, O 2.47, O 2.50, O 2.61, O 2.62, Zr 2.98, Zr 3.04", "guest_moves_Å": 2.6, "film's_largest_move_Å": 0.5}], "film's_bonds_changed_at_the_end": "none", "lasting_change_in_the_film_eV": 0.0}}, "cell 3": {"search": "4 paths that a learned potential proposed, 490 pulls and 25 bands met 111 sites and 41 converged saddles, in 16,099 force calls, of which the last 3,990 gained little or nothing.", "barrier_eV": {"PBEsol": 2.25, "HSE06": 2.55, "DD-PBE0": 2.56}, "r²SCAN": {"lowest_site": {"film's_bonds_changed": "none", "neighbours_Å": "O 2.34, O 2.40, O 2.46, Zr 2.99", "guest's_Bader_charge_e": 0.28, "cell's_moment_μB": 1.0, "guest's_Hirshfeld_moment_μB": 0.24, "highest_filled_level": {"over_the_film's_valence_edge_eV": 2.76, "share_on_the_guest": 0.27}, "film's_strain_energy_eV": 0.57, "atoms_within_3.6_Å_of_the_guest_xyz": "O -0.79 -0.81 -2.05; O -0.87 0.76 2.10; O -0.56 -2.37 0.34; O -1.95 2.04 -0.03; O 2.52 0.64 1.13; O 0.82 2.79 -0.14; O 2.32 -1.70 -0.54; Zr 0.83 1.96 2.09; Zr 2.42 1.52 -0.90; Zr -2.13 -2.07 -1.17; Zr -0.81 2.82 -1.51; O 0.75 1.86 -2.72; O -3.42 -0.39 -0.88; Zr 1.15 -3.37 -0.21"}, "highest_top": {"distance_from_the_lowest_site_Å": 4.4, "film's_bonds_changed_since_then": "none", "neighbours_Å": "O 2.14, O 2.18, O 2.19, O 2.51, O 2.56, Zr 2.66, Zr 2.67, Zr 2.74", "guest's_Bader_charge_e": 0.54, "cell's_moment_μB": 1.0, "film's_strain_energy_eV": 2.25, "atoms_within_3.6_Å_of_the_guest_xyz": "O 1.48 0.32 -1.51; O -1.81 -0.74 0.95; O 1.13 0.95 1.62; O -0.79 -1.82 -1.55; O -1.39 0.99 -1.91; Zr -2.34 -0.60 -1.11; Zr -0.32 -0.33 2.63; Zr 2.12 1.74 -0.03; O 1.64 -1.95 1.66; O 0.80 2.78 -1.11; Zr 1.23 -1.63 -2.35; O 1.37 -3.03 -0.60; Zr 0.55 1.65 -3.01; O -1.66 1.28 2.80"}, "hops": [{"top_eV": 2.19, "neighbours_at_the_top_Å": "O 2.08, O 2.19, O 2.38, O 2.39, Zr 2.64", "next_site_eV": 1.08, "neighbours_there_Å": "O 2.32, O 2.38, O 2.46, O 2.47, O 2.51, O 2.61", "guest_moves_Å": 4.4, "film's_largest_move_Å": 0.3, "lesser_sites_passed": 1}, {"neighbours_at_the_top_Å": "O 2.14, O 2.18, O 2.19, O 2.51, O 2.56, Zr 2.66, Zr 2.67, Zr 2.74", "next_site_eV": 1.89, "neighbours_there_Å": "O 2.25, O 2.31, O 2.39, O 2.42, O 2.51, Zr 2.67", "guest_moves_Å": 3.1, "film's_largest_move_Å": 0.9, "lesser_sites_passed": 1}, {"top_eV": 2.39, "neighbours_at_the_top_Å": "O 2.19, O 2.29, O 2.36, O 2.36, O 2.48, Zr 2.64", "next_site_eV": 1.36, "guest_moves_Å": 1.4, "film's_largest_move_Å": 2.8, "lesser_sites_passed": 1}, {"top_eV": 2.25, "neighbours_at_the_top_Å": "O 2.40, O 2.44, Zr 2.71, Zr 2.76, Zr 2.90, Zr 3.01", "next_site_eV": 1.0, "neighbours_there_Å": "O 2.26, O 2.35, O 2.36, O 2.52, O 2.62, Zr 2.81, Zr 2.98", "guest_moves_Å": 3.1, "film's_largest_move_Å": 1.0, "lesser_sites_passed": 1}, {"top_eV": 1.63, "neighbours_at_the_top_Å": "O 2.21, O 2.25, O 2.32, O 2.65", "next_site_eV": 0.84, "neighbours_there_Å": "O 2.18, O 2.23, O 2.37, O 2.69", "guest_moves_Å": 2.1, "film's_largest_move_Å": 2.2, "lesser_sites_passed": 2}, {"top_eV": 1.69, "neighbours_at_the_top_Å": "O 2.27, O 2.37, O 2.54, O 2.56, O 2.60, O 2.65, Zr 2.80, Zr 2.84", "next_site_eV": 1.62, "neighbours_there_Å": "O 2.25, O 2.26, O 2.40, O 2.62, O 2.69, Zr 2.80, Zr 2.88", "guest_moves_Å": 0.3, "film's_largest_move_Å": 1.3, "lesser_sites_passed": 2}], "film's_bonds_changed_at_the_end": {"broken": {"Zr–O": 10}, "made": {"Zr–O": 8}}, "lasting_change_in_the_film_eV": 0.6}}}, "doubts": ["Some of these results are doubtful; see the notes after them."], "notes_on_the_results": {"doubts": ["At the highest top in cell 1, in r²SCAN, r²SCAN+rVV10, PBEsol, HSE06 and DD-PBE0, an electron lies in the film, away from the guest.", "At the lowest site in cell 2, in r²SCAN, r²SCAN+rVV10, PBEsol, HSE06 and DD-PBE0, an electron lies in the film, away from the guest.", "At the highest top in cell 2, in r²SCAN, r²SCAN+rVV10, PBEsol, HSE06 and DD-PBE0, an electron lies in the film, away from the guest.", "At the highest top in cell 3, in r²SCAN, r²SCAN+rVV10, PBEsol, HSE06 and DD-PBE0, an electron lies in the film, away from the guest.", "In cell 3 the guest leaves the film damaged, so a lower way probably exists, which may be a collective one."]}, "run_times": ["further relaxations at one charge, in r²SCAN at the searches' cutoff, in our DFT code, 3 runs (109 atoms): 60 to 93 s each on one H100.", "a stretch of the search for hops, in r²SCAN at the searches' cutoff, in our DFT code, 7 runs (109 atoms): 509 to 1,520 s each on one H100.", "searches for saddles and their ends with a learned potential, and not DFT, 6 runs (109 atoms): 182 to 426 s each on one shared H100.", "saddles from proposed paths, in r²SCAN at the searches' cutoff, in our DFT code, 3 runs (109 atoms): 83 to 166 s each on one H100.", "single points in r²SCAN, with the search for lower states, in our DFT code, 9 runs (108 to 109 atoms): 83 to 1,247 s each on 8 vCPUs (AMD EPYC 9755).", "single points in r²SCAN, then r²SCAN+rVV10, then PBEsol, with the search for lower states, in our DFT code, 8 runs (109 atoms): 332 to 918 s each on 8 vCPUs (AMD EPYC 9755).", "single points in HSE06, then DD-PBE0, with the search for lower states, in our DFT code, 8 runs (109 atoms): 28 to 50 s each on one H100.", "relaxations of the film with the guest taken out, in r²SCAN at the searches' cutoff, in our DFT code, 3 runs (108 atoms): 193 to 307 s each on 4 vCPUs (AMD EPYC 9755).", "bands that could complete a lower chain, in r²SCAN at the searches' cutoff, in our DFT code, 2 runs (109 atoms): 71 to 117 s each on one H100."]}